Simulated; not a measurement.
{"formula": "Ba7Al13", "space_group": "P-3m1", "property": "orbital make-up of the electronic states", "method": {"name": "r²SCAN, with Löwdin's projections of the states", "program": "our DFT code", "known_error": "In our tests on 61 crystals, our DFT code and VASP agreed within 0.05 eV on a centre and 1 point on a share nine times in ten, but another choice of orbitals often changes a share by 10 to 60% of itself, and typically moves a centre by 0.1 eV, or by 0.3 for an early metal's d and 0.7 for a metal's p."}, "notes": ["Our DFT code projects the states on free atoms' orbitals, made orthogonal by Löwdin's method, and our own script averages over energy, so counts and shares are approximate.", "A shell's centre is the mean energy of the middle 80% of its filled states, over all its element's atoms, and its marks are the means around their 10% and 90% points. Its count includes its share of the bonds, so a formally empty shell has one too.", "Energies are from the Fermi level, and states are counted down to −17 eV. A shell may have gaps between its marks, so its centre is a mean and needn't be a level. Weight in a distant band can pull a mark far out, and the centre too.", "Densities of states are of both spins, and are converged to about 5%, except beside narrow peaks and in dips. Those at the Fermi level are averaged over about 0.1 eV, so beside a steep edge they take in its tail.", "The rest of the states lies in shells that aren't named, such as most elements' outer s, or in no orbital, as between the atoms. Most metals' empty p shells aren't projected on, so their neighbours' counts and shares take in part of that weight.", "The empty d shell of Ba is projected on for the shares, and not for the counts.", "The d shell of Ba is wide enough to take in part of the neighbours' states, so its weight at the Fermi level can be too high.", "These states are calculated without spin–orbit coupling, which would split Ba 5p."], "values": {"filled_shells": {"Ba 5p": {"electrons_per_atom": 5.9, "centre_eV": -13.8, "lower_mark_eV": -14.6, "upper_mark_eV": -12.8}, "Al 3p": {"electrons_per_atom": 2.5, "centre_eV": -2.25, "lower_mark_eV": -7.0, "upper_mark_eV": -0.5}}, "states_at_the_fermi_level_per_eV_per_atom": 0.37, "mean_states_per_eV_per_atom_in_ranges_from_the_fermi_level": {"−1.5 to 0 eV": 0.63, "−0.3 to 0 eV": 0.41, "0 to 0.3 eV": 0.44, "0 to 1.5 eV": 0.45}, "shares_at_the_fermi_level_percent": {"Al 3p": 48, "Ba 5d": 37, "the rest": 15}, "states_at_the_fermi_level_per_eV_per_atom_of_its_element": {"Ba 5d": 0.39, "Al 3p": 0.27}}, "structure": {"cell": {"a": 6.039, "c": 17.274}, "sites": [["Ba", "1a", 0, 0, 0], ["Ba", "2c", 0, 0, 0.3929], ["Ba", "2d", "1/3", "2/3", 0.1084], ["Ba", "2d", "1/3", "2/3", 0.322], ["Al", "2d", "1/3", "2/3", 0.6538], ["Al", "2d", "1/3", "2/3", 0.9009], ["Al", "3f", 0.5, 0, 0.5], ["Al", "6i", 0.1616, 0.8384, 0.784]], "relaxed_in": "r²SCAN", "starting_structure": "a calculated one from the Materials Project"}, "ground_state": {"method": "r²SCAN", "program": "our DFT code", "energy_above_hull_meV_per_atom": 30, "magnetic_order": "none"}, "notes_on_the_results": {"notes": ["Within 1.5 eV of the Fermi level the density of states, per eV and atom and averaged over about 0.1 eV, is highest (0.96) at −1.15 eV. It stays above half of that from −2.03 to −0.63 eV. Within 1.5 eV of the Fermi level it is lowest (0.32) at +1.05 eV."]}, "run_times": {"this_property": ["Our DFT code, r²SCAN single point with density of states, 2 runs (20 atoms, 147 k-points, 676-point k-mesh for the density of states): 31 to 34 s each on 16 vCPUs (AMD EPYC).", "Of these, the runs added for the analysis of the shells (methods run: r²SCAN) used 9.1 vCPU-minutes.", "Of these, the runs added for the analysis of the Fermi level (methods run: r²SCAN) used 8.3 vCPU-minutes.", "A calculation may also rest on runs that weren't added for it."]}}